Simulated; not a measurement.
{"formula": "V4AuGaN2", "space_group": "P-6m2", "property": "optical response and colour of a metal", "method": {"name": "r²SCAN", "program": "dft", "known_error": "In our tests on 21 metals, its reflectance near 633 nm missed the measured one by 4 percentage points in the median, but by 19 to 28 in copper, TiN and AuAl₂, and in an earlier test by 38 in VN."}, "notes": ["The spectrum is that of independent particles, without local fields or spin–orbit coupling. The free electrons' damping isn't calculated, but taken as 0.1 eV. The transitions between bands are smeared by 0.1 eV, and their lifetimes, which would smooth peaks and dips, are left out.", "A reflectance is a flat surface's at normal incidence, and the colour is that of its mirror reflection in daylight. They and ε are means over polarisations. The film is free-standing and has that mean ε, and the sunlight is AM1.5G. The sphere is far smaller than the wavelength, and a value for a range is a mean over photon energy. The dip is the lowest clear local minimum from 390 to 750 nm, and its place is only rough.", "These are the figures of the magnetic order that is given, and can change much with that order. The plasma energy and colour can be far off if the moments are false.", "The lowest plasmon is taken as the first energy at which ε₁ rises through zero with an ε₂ under 2, or under 5 if that zero is sharp. The strongest peak of energy loss can lie far higher. Over 8 eV ε₁ often grazes zero, so the plasmon can be many eV wide, and another zero could have counted. Its energy hasn't been tested against measurement.", "The remaining notes are on the crystal's structure and ground state.", "r²SCAN can give a metal moments that are too large, or that the real one lacks, and can choose the wrong order."], "values": {"unscreened_plasma_energy_of_free_electrons_eV": 3.27, "least_unscreened_plasma_energy_over_polarisations_eV": 1.94, "polarisation_of_plasmon_and_onset": "across c", "lowest_plasmon_eV": 13.92, "interband_onset_eV": null, "reflectance_percent": {"450 nm": 50, "550 nm": 59, "633 nm": 56, "650 nm": 55}, "permittivity_at_633_nm": {"ε1": 3.5, "ε2": 27}, "dip_in_reflectance": {"wavelength_nm": 670, "reflectance_percent": 54}, "interband_ε2": {"0.5 eV": 71, "0.75 eV": 59, "1 eV": 42, "1.25 eV": 34, "1.5 eV": 31, "2 eV": 27, "3 eV": 14, "5 eV": 11}, "colour_CIELAB": {"L*": 81, "a*": -3, "b*": 7, "C*": 7}, "sunlight_absorbed_by_an_opaque_piece_percent": 41, "daylight_through_a_10_nm_film_percent": 19, "width_of_hyperbolic_range_eV": 0.0, "absorption_of_a_small_sphere_in_water_um2_per_um3": {"400 to 700 nm": 14, "700 to 1350 nm": 4.5}, "mean_interband_ε2_from_800_to_2500_nm": 46}, "structure": {"cell": {"a": 2.946, "c": 12.829}, "sites": [["V", "2g", 0, 0, 0.3363], ["V", "2h", "1/3", "2/3", 0.1741], ["Au", "1a", 0, 0, 0], ["Ga", "1d", "1/3", "2/3", 0.5], ["N", "2i", "2/3", "1/3", 0.2539]], "relaxed_in": "r²SCAN", "starting_structure": "a calculated one from the Open Quantum Materials Database"}, "ground_state": {"method": "r²SCAN", "program": "dft", "energy_above_hull_meV_per_atom": 74, "magnetic_order": "ferrimagnetic", "kind_of_order_is_decided_in_this_method": false}, "notes_on_the_results": {"notes": ["The free electrons' plasma energy is 3.27 eV (3.8 across c and 1.9 along c). The plasmon is given for light polarised across c, where the crystal conducts best. That polarisation's ε₁ first rises through zero at 0.55 eV, but with an ε₂ of 57 that is too damped to count as a plasmon. The lowest zero that is sharp, or has little loss, is the plasmon at 13.92 eV.", "Up to 8 eV, the mean ε₂ of the transitions between bands has a local peak of 70 at 0.6 eV. For light polarised across c, the ε₂ of the transitions between bands is already over 1 at 0.3 eV, the lowest energy that is looked at, so no onset is given. A clear window, in which it stays under 1 just above the plasmon, is looked for only where the plasmon lies under 5 eV.", "At 633 nm, depending on the polarisation, it reflects 58% across c and 54% along c, a contrast of 4 points.", "The absorption of a small sphere of it in water has no strong, clear peak between 0.5 and 5 eV, but rises to 43 μm² per μm³ by 5 eV. The sphere's plasmon needs ε₁ near −3.5 and a small ε₂.", "From 3.34 eV to 4.17 eV, ε₁ is negative for one polarisation and positive for another, and that is the widest of several such stretches. But to count as hyperbolic it has to be larger in size than ε₂ in both, and no such range is 0.05 eV wide. Within that stretch it comes nearest at 3.85 eV, where ε is −1.7 + 11i across c and 1.2 + 8.1i along c."]}, "run_times": {"this_property": ["r²SCAN single point with independent-particle optics (8 atoms, 1,156 k-points, 101 bands, k·p interpolation between the k-points, spin-polarised): 3.4 min on 4 vCPUs (Intel Xeon)."]}}